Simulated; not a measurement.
{"formula": "YSc3Pd4", "space_group": "P4/mmm", "property": "Bader charges", "method": {"name": "r²SCAN, with Bader's analysis of the density", "program": "our DFT code", "known_error": "In our tests on over 100 crystals, our DFT code's and VASP's mean charges of an element differed by 0.01 e in the median, and by about 0.3 e at most, in perchlorates, where our DFT code's match a calculation with all the electrons."}, "notes": ["A Bader charge is not an oxidation state: in a salt it's usually smaller, and in an alloy it also counts how the atoms share the space.", "Our own script averages the atoms' charges, and gives any maximum of the density on a bond between two like atoms of a non-metal or metalloid to those atoms.", "Electrons between the atoms, as in an electride, count as an atom's unless the density has a maximum there."], "values": {"mean_charges_e": {"Y": 1.65, "Sc": 1.59, "Pd": -1.61}, "mean_basin_volumes_Å3": {"Y": 14.7, "Sc": 11.2, "Pd": 25.5}}, "structure": {"cell": {"a": 4.734, "c": 6.697}, "sites": [["Y", "1a", 0, 0, 0], ["Sc", "1b", 0, 0, 0.5], ["Sc", "1c", 0.5, 0.5, 0], ["Sc", "1d", 0.5, 0.5, 0.5], ["Pd", "4i", 0, 0.5, 0.2636]], "relaxed_in": "r²SCAN", "starting_structure": "a calculated one from the Alexandria database"}, "ground_state": {"method": "r²SCAN", "program": "our DFT code", "energy_above_hull_meV_per_atom": 27, "magnetic_order": "none"}, "run_times": {"this_property": ["Our DFT code, r²SCAN single point with Bader charges (8 atoms, 576 k-points): 28 s on 4 vCPUs (Intel Xeon)."]}}